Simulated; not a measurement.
{"formula": "Zr2TaSe6", "space_group": "C2/m", "property": "electric field gradients and quadrupole couplings", "method": {"name": "r²SCAN+rVV10", "program": "dft", "known_error": "In our tests on 74 crystals, 83 quadrupole couplings of various elements lay typically 10% from the measured ones, and within 25% four times in five, though small ones can be far off."}, "notes": ["The gradients are for atoms at rest. Vzz is the tensor's principal value of largest size. A coupling is the size of eQVzz/h, for the isotope's tabulated quadrupole moment Q (Stone, IAEA, INDC(NDS)-0833, 2021). A site's number counts its element's sites in the structure's order.", "Spin–orbit coupling is left out, which can move the gradients at and beside Ta. In our tests it moved some heavy elements' by next to nothing, and Bi's in Bi₂Se₃ by over half."], "caution": "Some of these results are doubtful; see the notes after them.", "structure": {"cell": {"a": 16.545, "b": 3.672, "c": 7.676, "beta": 106.25}, "sites": [["Zr", "4i", 0.3345, 0, 0.6677], ["Ta", "2a", 0, 0, 0], ["Se", "4i", 0.1628, 0, 0.0746], ["Se", "4i", 0.1654, 0, 0.5855], ["Se", "4i", 0.4962, 0, 0.24]], "relaxed_in": "r²SCAN+rVV10", "starting_structure": "a calculated one from the Alexandria database"}, "values": {"sites": {"Zr": {"Vzz_1e21_V_per_m2": -3.54, "asymmetry": 0.35, "isotope": "91Zr", "quadrupole_coupling_size_MHz": 15.1, "highest_NQR_line_MHz": 4.42}, "Ta": {"Vzz_1e21_V_per_m2": -14.5, "asymmetry": 0.61, "Vzz_axis": "at 49° to its shortest bond (to Se)", "isotope": "181Ta", "quadrupole_coupling_size_MHz": 1109, "highest_NQR_line_MHz": 228}, "Se1": {"Vzz_1e21_V_per_m2": 2.64, "asymmetry": 0.34}, "Se2": {"Vzz_1e21_V_per_m2": 1.19, "asymmetry": 0.8}, "Se3": {"Vzz_1e21_V_per_m2": 3.95, "asymmetry": 0.69}}}, "ground_state": {"method": "r²SCAN+rVV10", "program": "dft", "energy_above_hull_meV_per_atom": 41, "magnetic_order": "none"}, "notes_on_the_results": {"notes": ["By Löwdin's projections, Ta's d orbitals hold 3.70 electrons, and dxy + dx²−y² − (dxz + dyz)/2 − dz² is −0.09, with z along the axis of Vzz. These counts move charge from anions to cations, so they compare only between sites with like neighbours, and to about 0.03 electron. A positive imbalance makes Vzz more positive, but uneven p orbitals, which aren't counted, often outweigh it.", "At Zr, Se1, Se2 and Se3, a coarser mesh of k-points may change the gradient by up to a quarter, or by 0.04 × 10²¹ V/m² where it is small."]}, "run_times": {"this_property": ["r²SCAN+rVV10 single point with electric field gradients, 2 runs (9 atoms): 25 s (972 k-points) and 40 s (2,112 k-points) on 16 vCPUs (AMD EPYC).", "r²SCAN+rVV10 single point (9 atoms, 441 k-points): 14 s on 16 vCPUs (AMD EPYC).", "Together these used 21 vCPU-minutes."]}}